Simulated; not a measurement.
{"formula": "Zr2Pt4Al3", "space_group": "Cmce", "property": "relaxed structure and formation energy", "method": {"name": "r²SCAN", "program": "our DFT code", "known_error": "On alloys and other crystals with few anions or none in our tests, it missed measured formation enthalpies by 0.05 eV per atom and volumes by 1.5% on average. Its competing phases and elements may have used any of our builds. Put on one zero, their energies agreed within 0.13 meV per atom in nine of ten, but about one magnetic run in fifty ended in another state."}, "notes": ["A learned potential took the relaxation's first steps, and DFT finished it. No distortion of lower symmetry was looked for, except any that an order of spins or orbitals brings, so the crystal may be unstable against one.", "The values with spin–orbit coupling rest on a further run, with no atom moved. All the others leave it out. In our tests on six compounds, our DFT code and VASP differed by 0.01 eV per atom on average in the coupling's effect on the formation energy.", "The hull is built from a list of measured and predicted phases of these elements, in the same method. Most of those were relaxed by a learned potential and then loosely by DFT, which in a few left the potential's cell as it was.", "In our tests the cohesive energies of 22 transition metals missed by 0.4 eV per atom on average, and a compound carries its elements' errors in proportion.", "The states at the Fermi level are averaged over about 0.1 eV.", "A label such as Pt1 counts that element's sites, in the structure's order.", "The formation energy is relative to ω-Zr (lower in r²SCAN than its usual form), fcc Pt and fcc Al.", "Our list of phases has no other structure of this formula, so none was compared."], "values": {"formation_energy_eV_per_atom": -1.129, "energy_above_hull_meV_per_atom": 57, "cohesive_energy_eV_per_atom": 6.12, "band_gap_eV": 0.0, "states_at_fermi_level_per_eV_per_atom": 0.5, "unenhanced_sommerfeld_coefficient_mJ_per_K2_per_mol_of_atoms": 1.17, "density_g_per_cm3": 11.6, "volume_Å3_per_atom": 16.6, "magnetic_order": "none", "formation_energy_with_spin_orbit_eV_per_atom": -1.117, "band_gap_with_spin_orbit_eV": 0.0, "states_at_fermi_level_with_spin_orbit_per_eV_per_atom": 0.51, "dimensions_of_bonding": 3, "is_polar": false, "nearest_neighbours_Å": {"Pt–Al": 2.47, "Zr–Pt": 2.97}, "neighbours": {"Zr": "8 Pt at 2.97 to 3.33 Å, 7 Al at 3.04 to 3.47 Å and 3 Zr (1 at 3.33 and 2 at 3.58 Å)", "Pt1": "3 Al (2 at 2.47 and 1 at 2.55 Å), 4 Pt (2 at 2.71 and 2 at 3.06 Å) and 4 Zr (2 at 2.97 and 2 at 2.98 Å)", "Pt2": "5 Al (2 at 2.52, 2 at 2.58 and 1 at 2.67 Å), 4 Zr (2 at 2.98, 1 at 3.07 and 1 at 3.33 Å) and 2 Pt at 3.06 Å", "Al1": "6 Pt (4 at 2.47 and 2 at 2.67 Å) and 6 Zr (4 at 3.18 and 2 at 3.40 Å) [icosahedron]", "Al2": "5 Pt (2 at 2.52, 1 at 2.55 and 2 at 2.58 Å), 2 Al at 2.71 Å and 4 Zr (2 at 3.04 and 2 at 3.47 Å)"}, "lowest_mixture_of_other_formulas": [{"formula": "Pt2ZrAl", "space_group": "P6_3/mmc", "share_of_atoms": 0.593, "formation_energy_eV_per_atom": -1.237, "structure_is_from": "our own calculations"}, {"formula": "ZrPtAl", "space_group": "P-62c", "share_of_atoms": 0.222, "formation_energy_eV_per_atom": -1.139, "structure_is_from": "the Materials Project"}, {"formula": "Pt2Al3", "space_group": "P-3m1", "share_of_atoms": 0.185, "formation_energy_eV_per_atom": -1.083, "structure_is_from": "the Materials Project"}], "energy_above_that_mixture_meV_per_atom": 57}, "structure": {"cell": {"a": 5.412, "b": 14.763, "c": 7.481}, "sites": [["Zr", "8f", 0, 0.1024, 0.4071], ["Pt", "8e", 0.25, 0.4414, 0.25], ["Pt", "8f", 0, 0.1806, 0.0263], ["Al", "4a", 0, 0, 0], ["Al", "8e", 0.25, 0.2688, 0.25]], "relaxed_in": "r²SCAN", "before_relaxation": {"source": "a calculated one from the Alexandria database", "space_group": "Cmce", "cell": {"a": 5.454, "b": 14.841, "c": 7.511}, "sites": [["Zr", "8f", 0, 0.1022, 0.4056], ["Pt", "8e", 0.25, 0.4414, 0.25], ["Pt", "8f", 0, 0.1802, 0.0256], ["Al", "4a", 0, 0, 0], ["Al", "8e", 0.25, 0.2683, 0.25]]}}, "notes_on_the_results": {"notes": ["The relaxed crystal is itself among the listed phases, one from Alexandria.", "No lower state came from starting with parallel or opposed spins."]}, "run_times": {"relaxation_and_ground_state": ["The learned potential PET-MAD, first guess at the structure, which DFT may not use (18 atoms): 15 s on 4 vCPUs (Intel Xeon).", "Our DFT code, r²SCAN single point, 11 runs: from 12 s (18 atoms, 120 k-points, light settings) to 2.7 min (18 atoms, 120 k-points, spin-polarised, light settings) on 4 vCPUs, summing to 9.6 min.", "Our DFT code, r²SCAN relaxation (18 atoms, 144 k-points, 5 steps): 43 s on 4 vCPUs (Intel Xeon Platinum 8488C).", "Our DFT code, r²SCAN single point with band energies (18 atoms, 160 k-points, bands at 152 k-points): 58 s on 4 vCPUs (Intel Xeon 6975P-C).", "Our DFT code, r²SCAN single point with density of states (18 atoms, 72 k-points, 576-point k-mesh for the density of states): 56 s on 4 vCPUs (Intel Xeon 6975P-C).", "Our DFT code, r²SCAN+SOC single point with density of states (18 atoms, 72 k-points, 576-point k-mesh for the density of states): 5 s on one H100 GPU.", "Together these used 50 vCPU-minutes and 5 s of an H100."]}}